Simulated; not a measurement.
{"formula": "RbCaTiCl6", "space_group": "C2/c", "property": "band gap", "method": {"name": "HSE06, without phonons or spin–orbit coupling", "program": "dft", "known_error": "In our tests on 44 magnetic insulators of 3d metals, HSE06 missed the measured gap, mostly an edge of absorption, by 0.7 eV on average, and was usually too wide."}, "notes": ["Excitations within a partly filled d shell can absorb light far below this gap.", "Coordinates of k are in the reciprocal axes of the conventional cell.", "The remaining notes are on the crystal's structure and ground state.", "r²SCAN+U+rVV10 can choose the wrong magnetic order, or give one to a crystal that really has none.", "A U can give moments to a compound with one d electron that really has none, as it does the metal SrVO₃, and VO₂, whose ions really pair.", "With a U, an order of the d orbitals can distort a crystal far more than it really does."], "caution": "The crystal's structure or ground state is in some doubt; see the notes after the results.", "values": {"band_gap_eV": 2.81, "gap_type": "direct", "valence_top_at": "zone-boundary point k = (0, 1, 0)", "conduction_bottom_at": "zone-boundary point k = (0, 1, 0)", "least_direct_gap_eV": 2.81, "sizes_of_the_largest_moments_within_atomic_spheres_μB": {"Ti": 0.83}}, "structure": {"cell": {"a": 6.797, "b": 11.648, "c": 13.905, "beta": 90.41}, "sites": [["Rb", "4a", 0, 0, 0], ["Ca", "4e", 0, 0.3322, 0.25], ["Ti", "4e", 0, 0.6679, 0.25], ["Cl", "8f", 0.1314, 0.4848, 0.8532], ["Cl", "8f", 0.1636, 0.1938, 0.854], ["Cl", "8f", 0.2074, 0.176, 0.3532]], "relaxed_in": "r²SCAN+U+rVV10 (U = 1.4 eV on Ti)", "starting_structure": "a calculated one from the Alexandria database"}, "ground_state": {"method": "r²SCAN+U+rVV10", "program": "dft", "energy_above_hull_meV_per_atom": 32, "band_gap_eV": 1.8, "magnetic_order": "ferromagnetic", "kind_of_order_is_decided_in_this_method": false}, "notes_on_the_results": {"notes": ["Both edges belong to the majority spin.", "The remaining notes are on the crystal's structure and ground state.", "The crystal's relaxation began in space group P-31c with 18 atoms in the primitive cell, and didn't keep that symmetry.", "The magnetic order is undecided, since the lowest states are too close to rank with confidence."]}, "run_times": {"this_property": ["HSE06 single point with band energies (18 atoms, 18 k-points, bands at 4 k-points, spin-polarised): 70 s on 16 vCPUs (Intel Xeon)."]}}